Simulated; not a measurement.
{"formula": "Na6ZnF8", "space_group": "Fm-3m", "property": "Bader charges", "method": {"name": "r²SCAN, with Bader's analysis of the density", "program": "our DFT code", "known_error": "In our tests on over 100 crystals, our DFT code's and VASP's mean charges of an element differed by 0.01 e in the median, and by about 0.3 e at most, in perchlorates, where our DFT code's match a calculation with all the electrons."}, "notes": ["A Bader charge is not an oxidation state: in a salt it's usually smaller, and in an alloy it also counts how the atoms share the space.", "Our own script averages the atoms' charges, and gives any maximum of the density on a bond between two like atoms of a non-metal or metalloid to those atoms.", "The remaining notes are on the crystal's structure and ground state.", "The gap of a halide in r²SCAN is typically 25 to 35% too narrow, by our tests."], "structure": {"cell": {"a": 9.162}, "sites": [["Na", "24d", 0, 0.25, 0.25], ["Zn", "4a", 0, 0, 0], ["F", "8c", 0.25, 0.25, 0.25], ["F", "24e", 0.2223, 0, 0]], "relaxed_in": "r²SCAN", "starting_structure": "a calculated one, made by putting other elements into a structure from the Materials Project or the Crystallography Open Database and relaxing it with the learned potential PET-OMat"}, "values": {"mean_charges_e": {"Na": 0.9, "Zn": 1.47, "F": -0.86}, "mean_basin_volumes_Å3": {"Na": 8.0, "Zn": 8.5, "F": 16.5}}, "ground_state": {"method": "r²SCAN", "program": "our DFT code", "energy_above_hull_meV_per_atom": 2, "magnetic_order": "none"}, "run_times": {"this_property": ["Our DFT code, r²SCAN single point with Bader charges (15 atoms, 6×6×6 k-mesh): 12 s on 4 vCPUs (Intel Xeon)."]}}